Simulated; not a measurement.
{"formula": "La2MgCSb", "space_group": "P4/mmm", "property": "electric field gradients and quadrupole couplings", "method": {"name": "r²SCAN", "program": "dft", "known_error": "In our tests on 74 crystals, 83 quadrupole couplings of various elements lay typically 10% from the measured ones, and within 25% four times in five, though small ones can be far off."}, "notes": ["The gradients are for atoms at rest. Vzz is the tensor's principal value of largest size. A coupling is the size of eQVzz/h, for the isotope's tabulated quadrupole moment Q (Stone, IAEA, INDC(NDS)-0833, 2021).", "Spin–orbit coupling is left out, which can move the gradients at and beside Sb. In our tests it moved some heavy elements' by next to nothing, and Bi's in Bi₂Se₃ by over half."], "caution": "Some of these results are doubtful; see the notes after them.", "values": {"sites": {"La": {"Vzz_1e21_V_per_m2": -32.0, "asymmetry": 0.04, "isotope": "139La", "quadrupole_coupling_size_MHz": 159, "highest_NQR_line_MHz": 34.2}, "Mg": {"Vzz_1e21_V_per_m2": -4.92, "asymmetry": 0.0, "isotope": "25Mg", "quadrupole_coupling_size_MHz": 23.7, "highest_NQR_line_MHz": 7.1}, "C": {"Vzz_1e21_V_per_m2": 2.27, "asymmetry": 0.0}, "Sb": {"Vzz_1e21_V_per_m2": -12.7, "asymmetry": 0.0, "Vzz_axis": "along c", "isotope": "121Sb", "quadrupole_coupling_size_MHz": 167, "highest_NQR_line_MHz": 50.0}}}, "structure": {"cell": {"a": 5.313, "c": 4.407}, "sites": [["La", "2e", 0, 0.5, 0.5], ["Mg", "1a", 0, 0, 0], ["C", "1b", 0, 0, 0.5], ["Sb", "1c", 0.5, 0.5, 0]], "relaxed_in": "r²SCAN", "starting_structure": "a calculated one from the Alexandria database"}, "ground_state": {"method": "r²SCAN", "program": "dft", "energy_above_hull_meV_per_atom": 114, "magnetic_order": "none"}, "notes_on_the_results": {"notes": ["By Löwdin's projections, Sb's p orbital along the axis of Vzz holds 1.32 electrons, and the two across it 1.32 each on average. These counts move charge from anions to cations, so they compare only between sites with like neighbours, and to about 0.03 electron. In our tests an imbalance of under 0.2 electron followed the gradient poorly.", "At La, Mg and C, a coarser mesh of k-points may change the gradient by up to a quarter, or by 0.04 × 10²¹ V/m² where it is small."]}, "run_times": {"this_property": ["r²SCAN single point with electric field gradients, 2 runs (5 atoms): 23 s (1,458 k-points) and 40 s (3,146 k-points) on 4 vCPUs (Intel Xeon).", "r²SCAN single point (5 atoms, 686 k-points): 18 s on 4 vCPUs (Intel Xeon).", "Together these used 5.4 vCPU-minutes."]}}